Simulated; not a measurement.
{"formula": "LiSc2RuO6", "space_group": "P2_1/c", "property": "relaxed structure and formation energy", "method": {"name": "r²SCAN", "program": "dft", "known_error": "On oxides and halides in our tests, it missed measured formation enthalpies by 0.07 eV per atom and volumes by 1% on average. Its competing phases and elements may have used any of our builds. Put on one zero, their energies agreed within 0.13 meV per atom in nine of ten, but about one magnetic run in fifty ended in another state."}, "notes": ["A learned potential took the relaxation's first steps, and DFT finished it. No distortion of lower symmetry was looked for, except any that an order of spins or orbitals brings, so the crystal may be unstable against one.", "The hull is built from a list of measured and predicted phases of these elements, in the same method. Most of those were relaxed by a learned potential and then loosely by DFT, which in a few left the potential's cell as it was.", "In our tests the cohesive energies of 22 transition metals missed by 0.4 eV per atom on average, and a compound carries its elements' errors in proportion.", "A label such as O1 counts that element's sites, in the structure's order.", "The formation energy is relative to bcc Li, hcp Sc (ferromagnetic in r²SCAN, unlike the real metal; the moments lower that metal by about 40 meV per Sc atom), hcp Ru and O₂ molecules.", "Our list of phases has no other structure of this formula, so none was compared.", "The calculation leaves out spin–orbit coupling, which is strong on Ru, and can change or remove the moments, and with them the order and any gap.", "r²SCAN can choose the wrong magnetic order, or give one to a crystal that really has none."], "caution": "Some of these results are doubtful; see the notes after them.", "values": {"formation_energy_eV_per_atom": -2.632, "energy_above_hull_meV_per_atom": 37, "cohesive_energy_eV_per_atom": 5.93, "band_gap_eV": 1.37, "gap_is_direct": false, "least_direct_gap_eV": 1.39, "density_g_per_cm3": 4.72, "volume_Å3_per_atom": 10.34, "magnetic_order": "antiferromagnetic", "kind_of_order_is_decided_in_this_method": true, "net_moment_μB_per_formula_unit": 0.0, "dimensions_of_bonding": 3, "is_polar": false, "nearest_neighbours_Å": {"Ru–O": 1.93, "Li–O": 1.96, "Sc–O": 2.07}, "neighbours": {"Li": "6 O (2 at 1.96, 2 at 2.04 and 2 at 2.32 Å) [LiO₆ octahedron, uneven bonds, angles 83 to 97°]", "Sc": "7 O (6 at 2.07 to 2.36 and 1 at 2.65 Å) [1 more O at 3.09 Å]", "Ru": "6 O (2 at 1.93, 2 at 1.95 and 2 at 1.96 Å) [RuO₆ octahedron, angles 86 to 94°]", "O1": "1 Ru at 1.93 Å, 1 Li at 1.96 Å and 3 Sc (1 at 2.13, 1 at 2.36 and 1 at 2.65 Å)", "O2": "1 Ru at 1.96 Å, 1 Li at 2.04 Å and 2 Sc at 2.08 and 2.19 Å", "O3": "1 Ru at 1.95 Å, 2 Sc at 2.07 and 2.12 Å and 1 Li at 2.32 Å"}, "shortest_distances_of_other_pairs_Å": {"Li–Sc": 2.94, "Sc–Ru": 3.06, "Sc–Sc": 3.41, "Li–Ru": 3.66}, "lowest_mixture_of_other_formulas": [{"formula": "Sc2O3", "space_group": "Ia-3", "share_of_atoms": 0.5, "formation_energy_eV_per_atom": -3.857, "structure_is_from": "the Materials Project"}, {"formula": "LiRuO3", "space_group": "Pnna", "share_of_atoms": 0.5, "formation_energy_eV_per_atom": -1.48, "structure_is_from": "our own calculations"}], "energy_above_that_mixture_meV_per_atom": 37}, "structure": {"cell": {"a": 5.019, "b": 5.318, "c": 9.054, "beta": 121.12}, "sites": [["Li", "2a", 0, 0, 0], ["Sc", "4e", 0.2016, 0.0719, 0.7388], ["Ru", "2d", 0.5, 0, 0.5], ["O", "4e", 0.1306, 0.1917, 0.4366], ["O", "4e", 0.2256, 0.7065, 0.407], ["O", "4e", 0.4285, 0.079, 0.2717]], "relaxed_in": "r²SCAN", "before_relaxation": {"source": "a calculated one from the Open Quantum Materials Database", "space_group": "P2_1/c", "cell": {"a": 5.023, "b": 5.353, "c": 8.995, "beta": 121.59}, "sites": [["Li", "2a", 0, 0, 0], ["Sc", "4e", 0.2032, 0.0751, 0.7396], ["Ru", "2d", 0.5, 0, 0.5], ["O", "4e", 0.1253, 0.1912, 0.4361], ["O", "4e", 0.2286, 0.7021, 0.4104], ["O", "4e", 0.421, 0.075, 0.2655]]}}, "notes_on_the_results": {"notes": ["Through its 6 O, Li shares faces with 2 Sc, edges with 2 Sc, and corners with 4 Sc and 6 Ru. Through its 7 O, Sc shares a face with 1 Li, edges with 1 Li, 3 Sc and 3 Ru, and corners with 2 Li, 4 Sc and 1 Ru. Through its 6 O, Ru shares edges with 6 Sc, and corners with 6 Li and 2 Sc.", "The band gap is indirect, from the zone-boundary point k = (0.5, 0, −0.5) to the zone-boundary point k = (0.5, 0, 0). The least direct gap lies at the zone-boundary point k = (0.5, 0, −0.5). Here k is in the reciprocal axes of the conventional cell.", "Without a U, the gap in r²SCAN of a compound with moments on an open d shell can be several times too narrow."]}, "run_times": {"relaxation_and_ground_state": ["The learned potential PET-MAD, first guess at the structure, which DFT may not use (20 atoms): 12 s on 4 vCPUs (AMD EPYC).", "r²SCAN single point, 4 runs (20 atoms): from 12 s (60 k-points, light settings) to 31 s (48 k-points, spin-polarised) on 4 vCPUs (Intel Xeon), summing to 76 s.", "r²SCAN single point, 11 runs (spin-polarised): from 8 s (20 atoms, 60 k-points, light settings) to 46 s (40 atoms, 36 k-points, light settings) on 16 vCPUs (Intel Xeon), summing to 4.5 min.", "r²SCAN relaxation (20 atoms, 96 k-points, spin-polarised, 7 steps): 24 s on 16 vCPUs (Intel Xeon).", "r²SCAN single point with band energies, 2 runs (20 atoms, 200 k-points, spin-polarised): 34 s (bands at 37 k-points) and 70 s (bands at 156 k-points) on 16 vCPUs (Intel Xeon).", "Together these used 1.9 vCPU-hours."]}}